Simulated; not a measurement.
{"title": "Diffusion of O through TaSi₂, as an interstitial", "series": ["Light impurities in TaSi₂, between the sites", "O in silicides, between the sites"], "method": "Plane-wave PAW DFT in VASP 6.6.1, in a neutral periodic cell of the ideal crystal, of fixed size, with no spin–orbit coupling. The supercells have no spin, though PBEsol tested the guest's main structures for a moment. The learned potentials PET-OMat-S 1.0 and PET-MAD-S 1.6 proposed structures and shaped the optimiser's steps, and give none of the values. r²SCAN relaxed them with quicker settings: a coarse 2×2×2 k-mesh, a smearing of 0.2 eV, a cutoff of 400 eV, and softer PAW datasets, some with fewer semicore shells. Those also gave the guest's force constants, by central differences with the host held still. Its final energies are single points at 500 eV, with the recommended or harder datasets, on a 5×4×4 mesh in the coarse mesh's density (Harris's energy), extrapolated from a smearing of 0.1 eV to none. For those each structure was given any symmetry that it had within 0.1 Å, and stretched to those datasets' lattice, which was relaxed at 800 eV. r²SCAN+rVV10, PBEsol and RPBE gave single points at those structures on the coarse mesh, stretched to each one's own lattice (for r²SCAN+rVV10 only to first order, by the pressure), and take r²SCAN's correction for the mesh and its force constants. Each relaxed its own gases and elements.", "search": "Between them the potentials found 15 forms and tried 127 paths. r²SCAN's runs on those that could matter numbered 24 for single points, 6 for relaxations and 8 for searches for saddles. Each new saddle that converged was followed down to its ends. Twenty random cases were searched again, harder and from another seed but with the same potentials. They gave no path that was over 0.02 eV (1%) lower. The guest may push out a host atom that stays near, but the crystal has no other defect. In a real film, grain boundaries are often much faster than the lattice.", "definitions": "A migration barrier is the highest saddle of the lowest path found on which the guest can travel without end in those directions, over its lowest form. Directions are on the conventional cell's three axes. The diffusivity is a lone interstitial's, from harmonic transition-state theory for each hop found, summed over the crystal's network of them. It counts only the guest's own vibrations, and leaves out the host's, tunnelling, recrossing, expansion, melting and changes of phase. The theory fails where a barrier is under a few kT, and an error of 0.1 eV is 0.75 decades at 400 °C. The activation energy and D₀ are those of the tangent to ln D against 1/kT. The permeability is the interstitials' steady flux times a film's thickness, with 1 bar of each named gas on one side and no guest on the other. It assumes a dilute solution, surfaces in equilibrium with the gases, and that no compound of the guest forms, so under a reactive gas it's only a coefficient, to be scaled down to the guest's real activity. A relaxation volume is the defect's swelling of the crystal at a fixed shape: the rise in the cell's pressure times its volume, over the bulk modulus for an even scaling of the perfect crystal. A free crystal's can differ much where the crystal is anisotropic or its atoms shift under pressure, and a small one even in sign. The strain energy is roughly what the even swelling would release, and hasn't been taken off.", "known_errors": "The main method was set against measurements of B, C, N or O in compounds: 1 of its activation energies was off by 8% (0.17 eV too high). That had too few cases for a verdict. Any other quantity here is unchecked. In tests, a still finer mesh moved barriers by up to 0.04 eV (3%) in eight cases, harder datasets at 600 eV by up to 0.01 eV (1%) in six, and a self-consistent density by as much in five. The fine mesh's own correction can be 0.2 eV (about 10%), so the path that the coarse one chose may not be quite the lowest. The cell's size wasn't tested. Relaxation volumes come from the coarse mesh, and were up to 12% off for five interstitials, and probably about 20% for copper's vacancy, though one doubtful test gave 50%. A hop that seemed to lie well under the highest had only one single point, which can miss its top.", "host": {"name": "TaSi₂", "structure": "CrSi₂ type", "space_group": "P6_222 (180)", "r²SCAN lattice constants, Å": [4.782, 4.781, 6.559], "r²SCAN bulk modulus, under a uniform stretch with no relaxation, GPa": 198, "supercell": "162 sites, about 13 Å or more from their images", "formation energy, eV per atom": {"r²SCAN": -0.45, "r²SCAN+rVV10": -0.48, "PBEsol": -0.58, "RPBE": -0.45}, "r²SCAN mean Bader charges, e": {"Ta": 0.93, "Si": -0.47}}, "traps": "In r²SCAN, the Si vacancy binds this guest by 1.67 eV. In r²SCAN, the Ta vacancy binds this guest by 1.79 eV. Such traps lower the effective diffusivity, but not the steady permeation by interstitials.", "values": {"migration barrier within the (0 0 1) plane, eV": {"static": {"r²SCAN": 0.46, "r²SCAN+rVV10": 0.48, "PBEsol": 0.49, "RPBE": 0.44}, "with zero-point energies": {"r²SCAN": 0.45, "r²SCAN+rVV10": 0.47, "PBEsol": 0.48, "RPBE": 0.43}}, "migration barrier in all three dimensions, eV": {"static": {"r²SCAN": 0.68, "r²SCAN+rVV10": 0.7, "PBEsol": 0.61, "RPBE": 0.53}, "with zero-point energies": {"r²SCAN": 0.67, "r²SCAN+rVV10": 0.69, "PBEsol": 0.6, "RPBE": 0.52}}, "agreement": "r²SCAN, r²SCAN+rVV10, PBEsol and RPBE put the lowest static barrier from 0.44 to 0.49 eV, a spread of 11% of r²SCAN's value.", "directions": "At its barrier, travel within the (0 0 1) plane is by separate channels or layers that run different ways, and one guest keeps to one of them. They meet 0.61 eV over the lowest form, in r²SCAN with the quicker settings.", "diffusivity in the fastest direction": {"direction, in r²SCAN at 400 °C": "within the (0 0 1) plane", "log₁₀ D, with D in m²/s": {"100 °C": {"r²SCAN": -13.0, "r²SCAN+rVV10": -13.3, "PBEsol": -13.2, "RPBE": -12.5}, "400 °C": {"r²SCAN": -10.3, "r²SCAN+rVV10": -10.4, "PBEsol": -10.2, "RPBE": -9.8}, "800 °C": {"r²SCAN": -9.0, "r²SCAN+rVV10": -9.1, "PBEsol": -8.9, "RPBE": -8.6}}, "activation energy at 400 °C, eV": {"r²SCAN": 0.45, "r²SCAN+rVV10": 0.47, "PBEsol": 0.49, "RPBE": 0.44}, "log₁₀ D₀ at 400 °C, with D₀ in m²/s": {"r²SCAN": -6.9, "r²SCAN+rVV10": -6.8, "PBEsol": -6.6, "RPBE": -6.5}}, "diffusivity in the slowest direction": {"direction, in r²SCAN at 400 °C": "along [0 0 1]", "log₁₀ D, with D in m²/s": {"100 °C": {"r²SCAN": -15.8, "r²SCAN+rVV10": -16.0, "PBEsol": -14.9, "RPBE": -13.8}, "400 °C": {"r²SCAN": -11.7, "r²SCAN+rVV10": -11.9, "PBEsol": -11.3, "RPBE": -10.7}, "800 °C": {"r²SCAN": -9.9, "r²SCAN+rVV10": -9.9, "PBEsol": -9.6, "RPBE": -9.2}}, "activation energy at 400 °C, eV": {"r²SCAN": 0.67, "r²SCAN+rVV10": 0.69, "PBEsol": 0.6, "RPBE": 0.52}, "log₁₀ D₀ at 400 °C, with D₀ in m²/s": {"r²SCAN": -6.7, "r²SCAN+rVV10": -6.7, "PBEsol": -6.8, "RPBE": -6.8}}, "log₁₀ of the permeability in the fastest direction, in atoms m⁻¹ s⁻¹": {"under O₂": {"100 °C": {"r²SCAN": 11.8, "r²SCAN+rVV10": 12.9, "PBEsol": 11.8, "RPBE": 5.9}, "400 °C": {"r²SCAN": 14.3, "r²SCAN+rVV10": 14.9, "PBEsol": 14.4, "RPBE": 11.2}, "800 °C": {"r²SCAN": 15.5, "r²SCAN+rVV10": 15.9, "PBEsol": 15.7, "RPBE": 13.7}}, "under H₂O and H₂": {"100 °C": {"r²SCAN": -16.5, "r²SCAN+rVV10": -15.4, "PBEsol": -18.5, "RPBE": -20.8}, "400 °C": {"r²SCAN": -0.2, "r²SCAN+rVV10": 0.4, "PBEsol": -1.2, "RPBE": -2.5}, "800 °C": {"r²SCAN": 7.4, "r²SCAN+rVV10": 7.8, "PBEsol": 6.9, "RPBE": 6.2}}}}, "the lowest form, in r²SCAN": {"form": "The guest lies 1.28 Å from the nearest site, which is one of Si.", "guest's nearest atoms' distances, Å": {"Si": [1.68, 1.68]}, "guest's Bader charge, e": -1.72, "guest's Bader volume, Å³": 9.8, "quanta of the guest's vibrations, meV": [33, 41, 97], "relaxation volume, Å³": 7.9, "strain energy of the fixed cell, eV": 0.02, "atoms around the guest (x y z from it, Å)": "Si 0.90 -0.39 1.36; Si -0.79 0.58 -1.36; Ta 1.82 -0.97 -1.10; Ta -1.75 1.10 1.10; Si -0.64 -2.41 -1.10; Si -1.77 -1.76 1.10; Si 1.83 1.81 -1.09; Si 0.66 2.49 1.09; Ta 0.65 -3.08 1.11; Ta -2.99 -0.98 -1.11; Ta 3.03 1.11 1.11; Ta -0.56 3.18 -1.11"}, "the highest saddle for travel within the (0 0 1) plane, in r²SCAN": {"on a hop in which": "the guest moves 1.11 Å", "form": "The guest lies 1.47 Å from the nearest site, which is one of Si.", "guest's nearest atoms' distances, Å": {"Si": [1.74, 1.74], "Ta": [2.07]}, "guest's Bader charge, e": -1.68, "guest's Bader volume, Å³": 9.8, "quanta of the guest's vibrations across the path, meV": [72, 77], "relaxation volume, Å³": 10.6, "strain energy of the fixed cell, eV": 0.03, "atoms around the guest (x y z from it, Å)": "Si -1.28 -1.02 -0.59; Si 1.28 1.02 -0.59; Ta 0.00 0.00 2.07; Ta 1.18 -2.11 -0.40; Ta -1.18 2.11 -0.40; Si -0.01 -1.45 -2.63; Si 0.01 1.45 -2.63; Si -2.31 -1.42 1.81; Si 2.31 1.42 1.81; Si 0.07 2.73 1.83; Si -0.07 -2.73 1.83; Si 2.44 -1.41 1.82; Si -2.44 1.41 1.82"}, "the highest saddle for travel in all three dimensions, in r²SCAN": {"on a hop in which": "the guest moves 3.1 Å", "form": "The guest lies 1.43 Å from the nearest site, which is one of Si.", "guest's nearest atoms' distances, Å": {"Si": [1.7, 1.7], "Ta": [2.0]}, "guest's Bader charge, e": -1.69, "guest's Bader volume, Å³": 9.3, "quanta of the guest's vibrations across the path, meV": [72, 85], "relaxation volume, Å³": 12.1, "strain energy of the fixed cell, eV": 0.04, "atoms around the guest (x y z from it, Å)": "Si 0.84 -1.47 0.14; Si 0.84 1.47 -0.14; Ta -2.00 0.00 0.00; Si -0.59 -0.64 -2.32; Si -0.59 0.64 2.32; Si 1.76 -0.63 2.21; Si 1.76 0.63 -2.21; Ta 3.08 0.00 0.00; Ta -0.62 -2.10 2.25; Ta -0.62 2.10 -2.25; Si -1.79 -2.81 0.02; Si -1.79 2.81 -0.02; Ta 1.78 -2.06 -2.18; Ta 1.78 2.06 2.18"}, "path": {"about": "These hops can be repeated without end, with any steps between forms that differ by under 0.35 Å, which are taken to have no barrier and aren't listed. Energies here are r²SCAN's with the quicker settings, which can be 0.1 eV or more off, over form A, which is the lowest. A form with no energy wasn't fully relaxed in DFT, and its shape may be a learned potential's. A is in none of these hops, so the barrier includes their forms' height over it, and reaching them from A may cost more.", "forms": {"A": {"energy, eV": 0.0, "form": "The guest lies 1.28 Å from the nearest site, which is one of Si.", "guest's nearest atoms' distances, Å": {"Si": [1.68, 1.68]}}, "B": {"energy, eV": 0.09, "form": "The guest lies 1.4 Å from the nearest site, which is one of Si.", "guest's nearest atoms' distances, Å": {"Si": [1.71, 1.79], "Ta": [2.08, 2.09]}}, "C": {"energy, eV": 0.19, "form": "The guest lies 1.17 Å from the nearest site, which is one of Si.", "guest's nearest atoms' distances, Å": {"Si": [1.63], "Ta": [2.02, 2.06]}}, "D": {"energy, eV": 0.19, "form": "The guest lies 1.74 Å from the nearest site, which is one of Si.", "guest's nearest atoms' distances, Å": {"Si": [1.81, 1.81], "Ta": [2.08, 2.08]}}}, "hops": [{"from": "B", "to": "C", "in which": "the guest moves 0.79 Å", "top, eV": 0.25}, {"from": "C", "to": "D", "in which": "the guest moves 0.62 Å", "top, eV": 0.26}, {"from": "D", "to": "C", "in which": "the guest moves 0.62 Å", "top, eV": 0.26}, {"from": "C", "to": "B", "in which": "the guest moves 0.79 Å", "top, eV": 0.25}, {"from": "B", "to": "B", "in which": "the guest moves 1.11 Å", "top, eV": 0.43}]}, "run_times": ["a perfect crystal, relaxed in r²SCAN in VASP, 4 runs (1 to 9 atoms): 60 to 698 s each on 32 vCPUs (AMD EPYC, Intel Xeon).", "a perfect crystal, relaxed in PBEsol in VASP, 3 runs (1 to 9 atoms): 35 to 310 s each on 32 vCPUs (AMD EPYC, Intel Xeon).", "a perfect crystal, relaxed in RPBE in VASP, 3 runs (1 to 9 atoms): 33 to 345 s each on 32 vCPUs (AMD EPYC, Intel Xeon).", "a perfect crystal, relaxed in r²SCAN+rVV10 in VASP, 3 runs (1 to 9 atoms): 73 to 308 s each on 32 vCPUs (AMD EPYC, Intel Xeon).", "a reference gas, relaxed in r²SCAN in VASP, with its vibrations, 3 runs (2 to 3 atoms): 197 to 478 s each on 16 vCPUs (AMD EPYC).", "a reference gas, relaxed in PBEsol in VASP, with its vibrations, 3 runs (2 to 3 atoms): 195 to 297 s each on 16 vCPUs (AMD EPYC, Intel Xeon).", "a reference gas, relaxed in RPBE in VASP, with its vibrations, 3 runs (2 to 3 atoms): 90 to 297 s each on 16 vCPUs (AMD EPYC, Intel Xeon).", "a reference gas, relaxed in r²SCAN+rVV10 in VASP, with its vibrations, 3 runs (2 to 3 atoms): 550 to 1,077 s each on 16 vCPUs (AMD EPYC).", "single points in r²SCAN and r²SCAN+rVV10 in VASP, with Bader charges by critic2, and r²SCAN's levels on the fine mesh, 8 runs (162 to 163 atoms): 3,279 to 13,219 s each on 32 vCPUs (AMD EPYC, Intel Xeon).", "a PBEsol single point in VASP, on the coarse mesh, 8 runs (162 to 163 atoms): 1,018 to 1,688 s each on 16 vCPUs (AMD EPYC, Intel Xeon).", "a RPBE single point in VASP, on the coarse mesh, 8 runs (162 to 163 atoms): 1,114 to 2,281 s each on 16 vCPUs (AMD EPYC, Intel Xeon).", "a search for forms and paths with the learned potential PET-OMat-S 1.0, which only proposes structures (163 atoms): 2,177 s on 8 vCPUs (AMD EPYC).", "a search for forms and paths with the learned potential PET-MAD-S 1.6, which only proposes structures (163 atoms): 1,710 s on 8 vCPUs (AMD EPYC).", "the choice of the next runs, with any further paths from the learned potential PET-OMat-S 1.0, 6 runs: 2 to 3 s each on 4 vCPUs (AMD EPYC, Intel Xeon).", "a r²SCAN single point in VASP, to screen a proposed structure, 24 runs (163 atoms): 841 to 2,477 s each on 16 vCPUs (AMD EPYC, Intel Xeon).", "a r²SCAN relaxation in VASP, with the guest's force constants, 6 runs (163 atoms): 3,743 to 8,677 s each on 32 vCPUs (AMD EPYC, Intel Xeon).", "a r²SCAN search for a saddle in VASP, with the guest's force constants and a descent to its ends, 6 runs (163 atoms): 6,215 to 16,478 s each on 32 vCPUs (AMD EPYC, Intel Xeon).", "a r²SCAN search for a saddle in VASP, from an elastic band, with the guest's force constants and a descent to its ends, 2 runs (163 atoms): 11,116 to 28,694 s each on 32 vCPUs (AMD EPYC).", "PBEsol single points in VASP, with and without spin, 2 runs (163 atoms): 2,358 to 3,235 s each on 16 vCPUs (AMD EPYC)."]}